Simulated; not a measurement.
{"formula": "CrAlGe", "space_group": "P3_212", "property": "magnetic moments under pressure", "method": {"name": "r²SCAN, from cells of slightly less and more volume with the shape and atoms relaxed, at 0 K", "program": "dft", "known_error": "In our tests of r²SCAN on three strongly magnetic metals, the net moment's fall with pressure was within 12% of the measured one in two of them, but three times too small in YFe₂, and in 29 crystals whose d ln m/d ln V was 1 or more, another meta-GGA found no magnetic order in half, and typically differed by a factor of two in the rest."}, "notes": ["r²SCAN can give V, Cr or Mn moments that are too large, or that the real metal lacks, and may then make it far too soft. In one test, on ten metals in which a third or more of the atoms were of those elements and had at least 1 μB, three bulk moduli were 24 to 43% below the measured ones, and the rest within 18%.", "The remaining notes are on the crystal's structure and ground state.", "r²SCAN puts the magnetic metals Cr, Fe and Co too low in energy beside many of their compounds, so one that has been made can seem unstable, most of all where that element is among its competing phases.", "r²SCAN can give a metal moments that are too large, or that the real one lacks, and can choose the wrong order.", "r²SCAN's large moments on Cr made several metals' volumes over 5% too large in our tests."], "caution": "Some of these results are doubtful; see the notes after them.", "structure": {"cell": {"a": 4.759, "c": 6.739}, "sites": [["Cr", "3a", 0.1651, 0.8349, "2/3"], ["Al", "3a", 0.5041, 0.4959, "2/3"], ["Ge", "3a", 0.8329, 0.1671, "2/3"]], "relaxed_in": "r²SCAN", "starting_structure": "a guess, made by putting other elements into another crystal's structure, and relaxing or resizing it with learned potentials"}, "values": {"log_moment_slope_with_log_volume": 1.87, "hydrostatic_bulk_modulus_GPa": 79.6}, "ground_state": {"method": "r²SCAN", "program": "dft", "energy_above_hull_meV_per_atom": 116, "magnetic_order": "antiferromagnetic"}, "notes_on_the_results": {"notes": ["With 2% less and more volume (steps of 0.02 in ln V), and the shape and atoms relaxed, in the same magnetic order, the pressure changes by +1.65 and −1.54 GPa, which is a bulk modulus of 79.6 GPa. Each 1% of volume changes a by 0.32% and c by 0.35%.", "The integral of the spin density's size, which is 1.13 μB per atom, changes by −3.92% when squeezed and by +3.54% when stretched, so d ln m/d ln V is 1.87.", "Its elastic constants give a hydrostatic bulk modulus of 67.6 GPa instead, so the modulus and any slopes are rough.", "The remaining notes are on the crystal's structure and ground state.", "Another structure of this formula, one built by analogy with a form of MnAlGe, in space group P4/nmm, lies 58 meV per atom below the crystal."]}, "run_times": {"this_property": ["r²SCAN relaxation in a fixed cell, 5 runs (18 atoms, 324 k-points, spin-polarised): from 22 s (1 step) to 71 s (4 steps) on 16 vCPUs (Intel Xeon), summing to 3.6 min."]}}